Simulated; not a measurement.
{"formula": "LaYCu4Sn4", "space_group": "P4mm", "property": "plasma frequency and Fermi velocity", "method": {"name": "r²SCAN", "program": "The DFT code and BoltzTraP2 26.3.1", "known_error": "In our tests on 28 metals, its plasma frequencies missed the measured ones by 13% in the median and were mostly too high, most of all in the magnets Fe and FeSn, at 1.7 and 2.6 times the measured."}, "notes": ["BoltzTraP2 interpolated the bands from 1560 irreducible k-points. The sums over the Fermi surface are at 300 K, without spin–orbit coupling. The plasma frequency is Drude's, unscreened. All electrons are taken to have one mean free path λ, which isn't calculated. Correlations that make electrons heavier are left out.", "The remaining notes are on the crystal's structure and ground state.", "r²SCAN puts grey tin, the reference for Sn, about 0.1 eV per atom too far below white tin, the metal (against the real difference in Mehl et al., arXiv:2010.07168). So a metal's formation energy can be about 0.1 eV too high for each Sn atom, as our fit to measured intermetallics also finds, with a wide scatter. That changes its energy above the hull only where elemental Sn is a competing phase."], "structure": {"cell": {"a": 4.434, "c": 10.614}, "sites": [["La", "1a", 0, 0, 0], ["Y", "1b", 0.5, 0.5, 0.4739], ["Cu", "1a", 0, 0, 0.6073], ["Cu", "1b", 0.5, 0.5, 0.8797], ["Cu", "2c", 0.5, 0, 0.2474], ["Sn", "1a", 0, 0, 0.3728], ["Sn", "1b", 0.5, 0.5, 0.1193], ["Sn", "2c", 0.5, 0, 0.7387]], "relaxed_in": "r²SCAN", "starting_structure": "a guess, made by putting other elements into another crystal's structure, and relaxing or resizing it with learned potentials"}, "values": {"plasma_frequency_eV": 4.23, "rms_fermi_velocity_1e5_m_per_s": 6.63, "resistivity_times_mean_free_path_1e-16_ohm_m2": 19.3, "lowest_plasma_frequency_eV": 3.45, "highest_plasma_frequency_eV": 4.57, "resistivity_times_mean_free_path_along_best_axis_1e-16_ohm_m2": 16.7, "resistivity_times_mean_free_path_along_worst_axis_1e-16_ohm_m2": 27.9}, "ground_state": {"method": "r²SCAN", "program": "dft", "energy_above_hull_meV_per_atom": 25, "magnetic_order": "none"}, "notes_on_the_results": {"notes": ["The plasma frequency is 4.57 eV in the ab plane and 3.45 along c, with a root mean square of 4.23. On their own k-mesh, these sums have 0.33 states per eV and atom at the Fermi level.", "The resistivity times λ is 16.7 × 10⁻¹⁶ Ω m² in the ab plane and 27.9 along c, with a harmonic mean of 19.3."]}, "run_times": {"this_property": ["r²SCAN single point with band energies (10 atoms, 256 k-points, bands at 50 k-points): 37 s on 4 vCPUs (AMD EPYC).", "r²SCAN single point with band energies, 9 runs (10 atoms, 256 k-points): from 15 s (bands at 105 k-points) to 38 s (bands at 780 k-points) on 16 vCPUs (AMD EPYC), summing to 4.9 min.", "BoltzTraP2, band interpolation and Boltzmann transport, 5 runs (10 atoms): from 3 s (5 bands, 50 irreducible k-points) to 19 s (5 bands, 1,560 irreducible k-points) on 4 vCPUs (AMD EPYC), summing to 38 s.", "Together these used 83 vCPU-minutes."]}}